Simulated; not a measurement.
{"series": "Capture at the levels of Tc_Si in silicon", "what_changes": "the charge", "about": "These values are gathered from the members' own records, and the series may have further members that aren't given here. A pair of members is compared in the methods that have both. The methods disagree on it if two put it in opposite orders, each by more than any stated margin, and it's otherwise too close to tell if one is within that margin. Signs are counted likewise. A percentage is null where the mean size is within the margin. Agreement between methods doesn't show that they're right.", "quantities": [{"quantity": "the level above the valence band, in eV", "methods_and_checks": ["DFT, in supercells of 120 to 224 sites, with the screened hybrid HSE06, r²SCAN with 1/ε∞ of exact exchange (DD-r²SCAN), the middle-range hybrid HISS and plain r²SCAN. Each has its own band edges and its own curves, along the line between the two charges' minima. A small v is a vacancy. HSE06's levels passed their lab check, missing 55 measured ones, mostly in Si, Ge and GaN, by 0.13 eV on average (10% of the gap), while HISS's and r²SCAN's failed it. HSE06's differences within a host missed by 0.14 eV, nearly their own mean size, its only three in oxides were about 0.4 eV too shallow, and no gate oxide or silicon nitride was checked."], "members": [{"member": "(+1/0)", "note": "It's outside the gap in r²SCAN.", "HSE06": 0.03, "DD-r²SCAN": 0.05, "HISS": 0.28, "r²SCAN": -0.15}, {"member": "(0/-1)", "HSE06": 0.47, "DD-r²SCAN": 0.44, "HISS": 0.78, "r²SCAN": 0.2}], "agreement": {"margin": 0.03, "all methods": {"on_each_pair's_order": {"disagree": 0}}, "DD-r²SCAN against HSE06": {"on_each_member's_sign": {"disagree": 0}, "on_each_pair's_order": {"disagree": 0}, "mean_difference": -0.005, "mean_absolute_difference_as_percent_of_the_mean_size": 10.0, "mean_absolute_difference_in_changes_between_members_as_percent_of_their_mean_size": 11.4}, "HISS against HSE06": {"on_each_member's_sign": {"disagree": 0}, "on_each_pair's_order": {"disagree": 0}, "mean_difference": 0.28, "mean_absolute_difference_as_percent_of_the_mean_size": 112.0, "mean_absolute_difference_in_changes_between_members_as_percent_of_their_mean_size": 13.6}, "r²SCAN against HSE06": {"on_each_member's_sign": {"disagree": 0}, "on_each_pair's_order": {"disagree": 0}, "mean_difference": -0.225, "mean_absolute_difference_as_percent_of_the_mean_size": 90.0, "mean_absolute_difference_in_changes_between_members_as_percent_of_their_mean_size": 20.5}}}, {"quantity": "the mean of the two charges' relaxation energies, in eV", "methods_and_checks": ["DFT, in supercells of 120 to 224 sites, with the screened hybrid HSE06, r²SCAN with 1/ε∞ of exact exchange (DD-r²SCAN), the middle-range hybrid HISS and plain r²SCAN. Each has its own band edges and its own curves, along the line between the two charges' minima. A small v is a vacancy. These missed their lab check: 20 in HSE06, mostly in GaN, were too large by 0.17 eV on average (53% of their mean), as an offset and not a factor, though changes within a host were good to 28%."], "members": [{"member": "(+1/0)", "HSE06": 0.08, "DD-r²SCAN": 0.07, "HISS": 0.09, "r²SCAN": 0.06}, {"member": "(0/-1)", "HSE06": 0.07, "DD-r²SCAN": 0.06, "HISS": 0.07, "r²SCAN": 0.05}], "agreement": {"margin": 0.03, "all methods": {"on_each_member's_sign": {"agree": 2, "disagree": 0}, "on_each_pair's_order": {"agree": 0, "disagree": 0}}, "DD-r²SCAN against HSE06": {"on_each_member's_sign": {"agree": 2, "disagree": 0}, "on_each_pair's_order": {"agree": 0, "disagree": 0}, "mean_difference": -0.01, "mean_absolute_difference_as_percent_of_the_mean_size": 13.3, "mean_absolute_difference_in_changes_between_members_as_percent_of_their_mean_size": null}, "HISS against HSE06": {"on_each_member's_sign": {"agree": 2, "disagree": 0}, "on_each_pair's_order": {"agree": 0, "disagree": 0}, "mean_difference": 0.005, "mean_absolute_difference_as_percent_of_the_mean_size": 6.7, "mean_absolute_difference_in_changes_between_members_as_percent_of_their_mean_size": null}, "r²SCAN against HSE06": {"on_each_member's_sign": {"agree": 2, "disagree": 0}, "on_each_pair's_order": {"agree": 0, "disagree": 0}, "mean_difference": -0.02, "mean_absolute_difference_as_percent_of_the_mean_size": 26.7, "mean_absolute_difference_in_changes_between_members_as_percent_of_their_mean_size": null}}}, {"quantity": "the classical barrier to capturing an electron, in eV, where the level is in the gap and the curves give one under 2.5", "methods_and_checks": ["DFT, in supercells of 120 to 224 sites, with the screened hybrid HSE06, r²SCAN with 1/ε∞ of exact exchange (DD-r²SCAN), the middle-range hybrid HISS and plain r²SCAN. Each has its own band edges and its own curves, along the line between the two charges' minima. A small v is a vacancy. These missed their lab check: half of 16 in HSE06 were 0.12 to 2.3 eV where the measured activation energy is under 0.09, so a high one doesn't show that the real capture is slow."], "members": [{"member": "(+1/0)", "note": "HSE06's is over 2.5."}, {"member": "(0/-1)"}]}, {"quantity": "the classical barrier to capturing a hole, in eV, where the level is in the gap and the curves give one under 2.5", "methods_and_checks": ["DFT, in supercells of 120 to 224 sites, with the screened hybrid HSE06, r²SCAN with 1/ε∞ of exact exchange (DD-r²SCAN), the middle-range hybrid HISS and plain r²SCAN. Each has its own band edges and its own curves, along the line between the two charges' minima. A small v is a vacancy. These missed their lab check: half of 16 in HSE06 were 0.12 to 2.3 eV where the measured activation energy is under 0.09, so a high one doesn't show that the real capture is slow."], "members": [{"member": "(+1/0)", "HSE06": 0.01, "DD-r²SCAN": 0.0}, {"member": "(0/-1)", "note": "HSE06's, DD-r²SCAN's and HISS's rest on an extended curve."}]}]}